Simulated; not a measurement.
{"formula": "RbMnI2Br", "space_group": "I4cm", "property": "magnetic ground state among collinear orders", "method": {"name": "r²SCAN+U+rVV10 (U = 1.7 eV on Mn)", "program": "dft", "known_error": "On oxides and halides with a U in our tests, it told rightly whether a magnet has a net moment or is an antiferromagnet in 158 of 184, missed measured ordered moments by 0.3 μB on average, and gave an order to 10 of 11 that really have none. Its competing phases and elements may have used any of our builds. Put on one zero, their energies agreed within 0.13 meV per atom in nine of ten, but about one magnetic run in fifty ended in another state."}, "notes": ["The moments are spins alone, and a site's is that within a sphere whose radius is about 0.4 of its atom's shortest bond.", "The values with spin–orbit coupling rest on a further run, with no atom moved and the spins started along c. All the others leave it out.", "In our tests on five chlorides and bromides, the gap in r²SCAN with a U was up to 1.5 eV too narrow.", "With spin–orbit coupling a gap in r²SCAN+U+rVV10 is usually too narrow, so it needn't be nearer the real one than the gap without."], "caution": "Some of these results are doubtful; see the notes after them.", "values": {"magnetic_order": "antiferromagnetic", "kind_of_order_is_decided_in_this_method": true, "net_moment_μB_per_formula_unit": 0.0, "site_moments_μB": {"Mn": [4.42, -4.42]}, "with_spin_orbit": {"sizes_of_spin_moments_μB": {"Mn": 4.42}}, "without_it_on_the_same_k_points": {"sizes_of_spin_moments_μB": {"Mn": 4.42}}, "list_of_orders": [{"order": "the ground state's order (spins opposed in all of the Mn–Mn pairs at 5.48 Å and all at 6.05 Å)", "energy_meV_per_magnetic_atom": -15.7}, {"order": "spins opposed in all of the Mn–Mn pairs at 5.48 Å and none at 6.05 Å", "energy_meV_per_magnetic_atom": -13.8}, {"order": "spins opposed in half of the Mn–Mn pairs at 5.48 Å and all at 6.05 Å", "energy_meV_per_magnetic_atom": -12.5}, {"order": "spins opposed in half of the Mn–Mn pairs at 5.48 Å and half at 6.05 Å", "energy_meV_per_magnetic_atom": -10.2}, {"order": "parallel spins", "energy_meV_per_magnetic_atom": 0}]}, "structure": {"cell": {"a": 7.739, "c": 12.084}, "sites": [["Rb", "4b", 0.5, 0, 0], ["Mn", "4a", 0, 0, 0.2062], ["I", "8c", 0.1943, 0.6943, 0.2526], ["Br", "4a", 0, 0, -0.0023]], "relaxed_in": "r²SCAN+U+rVV10 (U = 1.7 eV on Mn)", "starting_structure": "a calculated one from the Alexandria database"}, "ground_state": {"method": "r²SCAN+U+rVV10", "program": "dft", "energy_above_hull_meV_per_atom": 53}, "notes_on_the_results": {"notes": ["By their coarse meshes of k-points, the list's energies can be several meV off.", "Spins are opposed in all of the Mn–Mn pairs at 5.47 Å and in all at 6.04 Å. The spins form alternating (101) layers, 3.3 Å apart. The pairs that I bridges at over 140° are Mn–I–Mn at 5.47 Å (146°), all opposed.", "This is the lowest state found from 12 collinear starts. The list's distances and energies, per Mn, are from rougher runs with fewer k-points, on the structure relaxed from parallel spins. With the two compared states relaxed and with the full k-points, this state lies 16.0 meV per Mn below parallel spins. The list leaves out further states, from −10.0 up."]}}